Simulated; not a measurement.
{"formula": "Sr2Pt4Zn3Ge", "space_group": "P-4m2", "property": "plasma frequency and Fermi velocity", "method": {"name": "r²SCAN", "program": "The DFT code and BoltzTraP2 26.3.1", "known_error": "In our tests on 28 metals, its plasma frequencies missed the measured ones by 13% in the median and were mostly too high, most of all in the magnets Fe and FeSn, at 1.7 and 2.6 times the measured."}, "notes": ["BoltzTraP2 interpolated the bands from 660 irreducible k-points. The sums over the Fermi surface are at 300 K, without spin–orbit coupling. The plasma frequency is Drude's, unscreened. All electrons are taken to have one mean free path λ, which isn't calculated. Correlations that make electrons heavier are left out."], "values": {"plasma_frequency_eV": 4.43, "rms_fermi_velocity_1e5_m_per_s": 6.03, "resistivity_times_mean_free_path_1e-16_ohm_m2": 16.1, "lowest_plasma_frequency_eV": 2.74, "highest_plasma_frequency_eV": 5.07, "resistivity_times_mean_free_path_along_best_axis_1e-16_ohm_m2": 12.5, "resistivity_times_mean_free_path_along_worst_axis_1e-16_ohm_m2": 38.0}, "structure": {"cell": {"a": 4.368, "c": 10.224}, "sites": [["Sr", "2g", 0, 0.5, 0.2421], ["Pt", "1a", 0, 0, 0], ["Pt", "1b", 0.5, 0.5, 0], ["Pt", "2g", 0, 0.5, 0.6222], ["Zn", "1c", 0.5, 0.5, 0.5], ["Zn", "2g", 0, 0.5, 0.8704], ["Ge", "1d", 0, 0, 0.5]], "relaxed_in": "r²SCAN", "starting_structure": "a calculated one from the Alexandria database"}, "ground_state": {"method": "r²SCAN", "program": "dft", "energy_above_hull_meV_per_atom": 50, "magnetic_order": "none"}, "notes_on_the_results": {"notes": ["The plasma frequency is 5.07 eV in the ab plane and 2.74 along c, with a root mean square of 4.43. On their own k-mesh, these sums have 0.40 states per eV and atom at the Fermi level.", "The resistivity times λ is 12.5 × 10⁻¹⁶ Ω m² in the ab plane and 38.0 along c, with a harmonic mean of 16.1."]}, "run_times": {"this_property": ["r²SCAN single point with band energies (10 atoms, 256 k-points, bands at 50 k-points): 29 s on 4 vCPUs (AMD EPYC).", "r²SCAN single point with band energies, 6 runs (10 atoms, 256 k-points): from 10 s (bands at 270 k-points) to 32 s (bands at 320 k-points) on 16 vCPUs (AMD EPYC), summing to 2.4 min.", "BoltzTraP2, band interpolation and Boltzmann transport, 4 runs (10 atoms, 8 bands): from 5 s (50 irreducible k-points) to 12 s (660 irreducible k-points) on 4 vCPUs (AMD EPYC), summing to 31 s.", "Together these used 42 vCPU-minutes."]}}